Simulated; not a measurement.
{"formula": "PtGeSe4", "space_group": "C2/m", "property": "Bader charges", "method": {"name": "r²SCAN+rVV10, with Bader's analysis of the density", "program": "our DFT code", "known_error": "In our tests on over 100 crystals, our DFT code's and VASP's mean charges of an element differed by 0.01 e in the median, and by about 0.3 e at most, in perchlorates, where our DFT code's match a calculation with all the electrons."}, "notes": ["Sites are numbered by element in the order of the structure's list, and are given only where an element's atoms differ by 0.05 e or more.", "A Bader charge is not an oxidation state: in a salt it's usually smaller, and in an alloy it also counts how the atoms share the space.", "Our own script averages the atoms' charges, and gives any maximum of the density on a bond between two like atoms of a non-metal or metalloid to those atoms.", "The values leave out spin–orbit coupling."], "caution": "The crystal's structure or ground state is in some doubt; see the notes after the results.", "values": {"mean_charges_e": {"Pt": 0.19, "Ge": 1.02, "Se": -0.3}, "charges_of_unlike_sites_e": {"Se1": -0.4, "Se2": -0.21}, "mean_basin_volumes_Å3": {"Pt": 17.3, "Ge": 13.1, "Se": 25.8}}, "structure": {"cell": {"a": 11.786, "b": 3.66, "c": 6.29, "beta": 100.46}, "sites": [["Pt", "2a", 0, 0, 0], ["Ge", "2d", 0, 0.5, 0.5], ["Se", "4i", 0.124, 0, 0.368], ["Se", "4i", 0.382, 0, 0.1223]], "relaxed_in": "r²SCAN+rVV10", "starting_structure": "a calculated one from the Alexandria database"}, "ground_state": {"method": "r²SCAN+rVV10", "program": "our DFT code", "energy_above_hull_meV_per_atom": 0, "magnetic_order": "none"}, "notes_on_the_results": {"notes": ["The remaining notes are on the crystal's structure and ground state.", "At its size, the gap in r²SCAN+rVV10 is typically 20 to 40% too narrow, by our tests, and can be under half the real one."]}, "run_times": {"this_property": ["Our DFT code, r²SCAN+rVV10 single point with Bader charges (6 atoms, 288 k-points): 18 s on 4 vCPUs (AMD EPYC)."]}}